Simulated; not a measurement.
{"material": "Pd on InGaP₂(001)", "family": "semiconductors under one contact", "design": {"semiconductor": "InGaP2", "face": "(001)", "contact": "Pd"}, "name": "Pd on InGaP₂(001)", "semiconductor": "InGaP2", "semiconductor_face": "(001)", "contact": "Pd", "contact_structure": "fcc", "contact_space_group": "Fm-3m", "spin": "none, so any magnetic order is left out", "terminating_element": null, "segregated_element": null, "method": "Periodic cells of alternating semiconductor and contact, each with two interfaces and its own orientation of the contact, which takes the strain. The learned potential PET-MAD chose each cell's endings and arrangement. Our DFT code then relaxed all but the semiconductor's middle in r²SCAN (PAW, 480 eV). A barrier joins r²SCAN's Fermi level to the bulk's HSE06 band edges through the electrostatic potential in that middle, with spin–orbit coupling in the valence edge. It and the interface energy are means of the cell's two interfaces. The interface energy is against the bulk semiconductor and the strained contact, whose strain energy is the learned potential's, at the chemical potentials given, which are in the middle of any range that is left free, and against the pure element for any added atoms. That with no reservoir has each cell at the potentials that favour it least, of those that the two crystals allow with the difference between the two mixed elements held as given. A relaxation has settled once its forces are under 0.12 eV/Å and the next step promises under 0.03 eV, or once they are under 0.35 eV/Å and two steps have gained under 0.03 eV.", "check_against_measurements": {"summary": "The calculated electron barriers were compared with 84 published values, for cleanly laid metals and a few silicides on 16 semiconductors, and their difference between two semiconductors under one contact was 0.42 eV off (root mean square), or 0.38 eV without two partly finished cases. Diamond, SiC, GaN and ZnO were then set aside, as their barriers had been 0.6 to 1.2 eV off in separate checks of changing the contact, and on the other eleven it was 0.30 eV off, against 0.58 eV for predicting none, with barriers that were 0.16 eV too low on average, and nearly 0.4 eV on ZnS, ZnTe and CdTe. The difference between two contacts on one III–V crystal was worse than predicting none, and so was that between two nitrides or other such compounds on Si or Ge. On Ge, counting a later comparison, six of the seven contacts that were calculated under 0.35 eV measure 0.49 to 0.60. The ordered alloys, InAs, GaSb, AlSb, AlP, BP, BAs, BeTe, CdSe, the polar faces of CdS, compound contacts on any of these but Si and Ge, hole barriers, interface energies and the effect of changing the face are unchecked.", "properties": {"electron barrier": {"bar": "missed, with an error in a change of 0.42 eV, against a bar of 0.40 and 1.50 for predicting no change, once two partly finished cases are counted", "least_change_taken_as_resolved": "0.45 eV"}}, "failed": {"a barrier's change between two contacts on one III–V crystal": "an error in a change of 0.22 eV, against a bar of 0.40 and 0.17 for predicting no change", "a barrier's change between two nitrides or other such compounds on Si or Ge": "an error in a change of 0.36 eV, against a bar of 0.40 and 0.26 for predicting no change"}}, "notes": ["every interface is clean and at 0 K; the search lets the outer 3 to 4 Å of each crystal mix, which for a reactive metal can take up most or all of the contact, as that may be only 11 Å thick", "the search is short and can miss the lowest arrangement, and the barriers have no image lowering or band bending", "the k-mesh is shifted to leave out the zone's centre, so states at a band's very edge aren't sampled; a negative barrier means that the Fermi level lies in the band, and its size is rough", "VASP supplied the band edges' small steps from the k-mesh to the true extrema, and the spin–orbit shift", "the two mixed elements' chemical potentials differ as the energies of formation of InP and GaP do, or as nearly as the contact allows", "InGaP₂ is an ordered crystal, which stands for the alloy with equal parts"], "caution": "Some of these results are doubtful; see the notes after them.", "electron_barrier_eV": 0.9, "hole_barrier_eV": 0.84, "hse06_band_gap_eV": 1.73, "interface_energy_J_per_m2": -2.15, "interface_energy_with_no_reservoir_J_per_m2": -1.97, "values_are": "means over the cells", "cells_without_a_result": 0, "barrier_standard_error_eV": 0.2, "barrier_standard_error_is": "from the difference between a cell's two interfaces", "chemical_potentials_against_the_elements_eV": {"In": -0.35, "Ga": -0.64, "P": -0.35, "Pd": 0.0}, "cells": [{"contact_face": "(110)", "contact_strains_percent": [2.4, -3.5], "area_angstrom2": 64.1, "formula": "Ga16In16P36Pd54", "electron_barrier_eV": 0.9, "hole_barrier_eV": 0.84, "interface_energy_J_per_m2": -2.15, "rough_electron_barriers_at_the_semiconductors_upper_and_lower_faces_from_the_field_in_its_middle_eV": [0.7, 1.09], "depth_of_the_deepest_atom_whose_bonding_differs_from_the_bulks_angstrom": 4.2, "k_mesh": [6, 2, 1], "largest_force_eV_per_angstrom": 0.085, "relaxation_settled": true, "thickest_mixed_layer_angstrom": 6.5, "contact_atoms": 54, "contact_atoms_over_3.6_angstrom_from_the_semiconductors": 1, "structure_from_the_learned_potential": {"lattice_angstrom": [[4.002, 4.002, 0.0], [-8.004, 8.004, 0.0], [2.266, -3.805, 35.352]], "species": ["P", "Pd", "Pd", "Pd", "Pd", "Pd", "P", "Pd", "Pd", "In", "Pd", "Pd", "Pd", "Pd", "Pd", "Pd", "In", "P", "P", "Pd", "Pd", "Pd", "In", "Pd", "Pd", "In", "P", "P", "P", "P", "Ga", "Ga", "Ga", "Ga", "P", "P", "P", "P", "In", "In", "In", "In", "P", "P", "P", "P", "Ga", "Ga", "Ga", "Ga", "P", "P", "P", "P", "In", "In", "In", "In", "P", "P", "P", "P", "Ga", "Ga", "Ga", "Ga", "P", "P", "P", "P", "In", "In", "In", "In", "P", "P", "P", "P", "Pd", "Pd", "Pd", "Ga", "Pd", "Pd", "Pd", "Pd", "Pd", "Ga", "Ga", "Pd", "Ga", "Pd", "P", "Pd", "Pd", "Pd", "Pd", "Pd", "Pd", "Pd", "Pd", "P", "P", "P", "Pd", "Pd", "Pd", "Pd", "Pd", "Pd", "Pd", "Pd", "Pd", "Pd", "Pd", "Pd", "Pd", "Pd", "Pd", "Pd", "Pd", "Pd"], "cartesian_positions_angstrom": [[-3.414, 5.325, -16.009], [1.314, 4.868, -15.166], [-3.988, 10.064, -14.685], [-5.974, 8.118, -14.697], [-1.084, 7.279, -14.61], [-0.802, 2.991, -14.819], [-0.54, 5.164, -13.9], [-2.854, 4.802, -13.878], [-5.51, 5.764, -13.348], [-0.43, 0.585, -13.628], [-3.574, 7.721, -13.196], [1.632, 2.511, -13.287], [1.291, 5.895, -12.494], [-1.448, 6.407, -11.952], [-0.586, 3.748, -11.959], [-3.954, 10.264, -11.759], [-5.887, 8.104, -11.828], [-2.098, 8.544, -11.577], [1.713, 3.793, -11.386], [-3.785, 4.702, -11.283], [-0.366, 1.042, -10.888], [-3.739, 7.65, -10.191], [-2.256, 2.696, -9.925], [-5.908, 10.082, -9.816], [-2.065, 9.988, -9.723], [-1.976, 5.648, -9.494], [0.128, 1.978, -8.525], [-4.02, 9.99, -8.44], [-4.255, 6.033, -8.262], [0.079, 6.001, -8.163], [-0.041, 8.019, -6.927], [-4.058, 8.069, -7.01], [0.025, 0.022, -7.132], [0.098, 3.898, -7.034], [-2.052, 8.007, -5.689], [-6.044, 8.015, -5.709], [2.067, 3.988, -5.723], [-1.96, 4.001, -5.732], [-2.001, 6.003, -4.164], [-6.003, 6.003, -4.164], [2.001, 2.001, -4.164], [2.001, 6.003, -4.164], [0.0, 6.003, -2.616], [-4.002, 6.003, -2.616], [-4.002, 10.005, -2.616], [0.0, 2.001, -2.616], [0.0, 8.004, -1.308], [-4.002, 8.004, -1.308], [0.0, 0.0, -1.308], [0.0, 4.002, -1.308], [-2.001, 8.004, 0.0], [-6.003, 8.004, 0.0], [2.001, 4.002, 0.0], [-2.001, 4.002, 0.0], [-2.001, 6.003, 1.549], [-6.003, 6.003, 1.549], [2.001, 2.001, 1.549], [2.001, 6.003, 1.549], [0.0, 6.003, 3.098], [-4.002, 6.003, 3.098], [-4.002, 10.005, 3.098], [0.0, 2.001, 3.098], [0.0, 8.004, 4.406], [-4.002, 8.004, 4.406], [0.0, 0.0, 4.406], [0.0, 4.002, 4.406], [-1.986, 7.992, 5.706], [-6.013, 8.046, 5.706], [2.002, 3.988, 5.713], [-2.0, 4.007, 5.746], [-1.969, 1.974, 7.277], [-2.115, 10.02, 7.19], [1.946, 2.034, 7.328], [-1.954, 6.032, 7.326], [0.106, 6.035, 8.961], [-0.031, 1.863, 8.925], [-4.03, 9.681, 8.939], [-3.678, 6.127, 9.304], [-5.304, 7.761, 9.275], [-3.296, 4.026, 10.123], [-1.858, 9.189, 9.82], [-0.731, 3.95, 10.012], [-1.715, 6.532, 10.545], [3.876, 3.735, 9.939], [0.889, 5.559, 11.352], [-4.074, 6.496, 11.819], [-4.234, 9.356, 11.35], [1.979, 3.3, 11.592], [-1.868, 8.738, 12.321], [-0.128, 1.929, 11.44], [-6.257, 7.754, 11.697], [-1.682, 4.049, 12.351], [-3.091, 2.612, 13.458], [-1.464, 6.529, 13.372], [-3.69, 8.479, 14.071], [0.745, 4.107, 13.733], [-4.185, 11.426, 13.222], [1.81, 1.511, 13.434], [-5.765, 6.646, 14.093], [-3.763, 4.757, 14.097], [-1.038, 1.757, 14.129], [-7.299, 6.093, 15.765], [0.457, 2.726, 15.581], [-2.105, 6.203, 15.547], [-6.792, 8.626, 15.917], [-4.121, 6.546, 16.314], [-1.584, 4.025, 15.631], [-5.263, 11.236, 15.765], [-1.763, 8.379, 16.174], [0.294, 6.205, 15.673], [-6.382, 6.794, 17.785], [-3.539, 4.127, 17.76], [-1.269, 1.733, 17.075], [-4.439, 8.94, 17.429], [-1.615, 6.052, 17.813], [0.623, 3.908, 17.46], [-1.983, 8.484, 19.051], [0.646, 5.88, 19.294], [-4.893, 11.381, 18.742], [-4.036, 6.559, 19.146], [-1.274, 3.777, 19.402], [-6.907, 9.426, 18.788]]}, "structure_relaxed_in_r2scan": {"lattice_angstrom": [[4.002, 4.002, 0.0], [-8.004, 8.004, 0.0], [2.321, -3.687, 35.337]], "species": ["P", "Pd", "Pd", "Pd", "Pd", "Pd", "P", "Pd", "Pd", "In", "Pd", "Pd", "Pd", "Pd", "Pd", "Pd", "In", "P", "P", "Pd", "Pd", "Pd", "In", "Pd", "Pd", "In", "P", "P", "P", "P", "Ga", "Ga", "Ga", "Ga", "P", "P", "P", "P", "In", "In", "In", "In", "P", "P", "P", "P", "Ga", "Ga", "Ga", "Ga", "P", "P", "P", "P", "In", "In", "In", "In", "P", "P", "P", "P", "Ga", "Ga", "Ga", "Ga", "P", "P", "P", "P", "In", "In", "In", "In", "P", "P", "P", "P", "Pd", "Pd", "Pd", "Ga", "Pd", "Pd", "Pd", "Pd", "Pd", "Ga", "Ga", "Pd", "Ga", "Pd", "P", "Pd", "Pd", "Pd", "Pd", "Pd", "Pd", "Pd", "Pd", "P", "P", "P", "Pd", "Pd", "Pd", "Pd", "Pd", "Pd", "Pd", "Pd", "Pd", "Pd", "Pd", "Pd", "Pd", "Pd", "Pd", "Pd", "Pd", "Pd"], "cartesian_positions_angstrom": [[-3.592, 5.114, -15.954], [1.34, 4.807, -15.273], [-4.036, 9.977, -14.665], [-5.991, 8.084, -14.7], [-0.96, 7.365, -14.637], [-0.812, 2.98, -14.811], [-0.498, 5.182, -14.03], [-2.801, 5.004, -13.822], [-5.556, 5.799, -13.303], [-0.413, 0.537, -13.667], [-3.571, 7.721, -13.118], [1.606, 2.507, -13.285], [1.37, 5.882, -12.682], [-1.263, 6.55, -11.954], [-0.561, 3.854, -12.002], [-3.971, 10.372, -11.747], [-5.904, 8.175, -11.816], [-2.159, 8.582, -11.541], [1.744, 3.842, -11.406], [-3.854, 4.999, -11.248], [-0.442, 1.211, -10.818], [-3.795, 7.785, -10.087], [-2.54, 2.805, -10.178], [-5.874, 10.141, -9.782], [-2.075, 10.014, -9.674], [-1.957, 5.744, -9.538], [0.158, 1.939, -8.537], [-4.021, 9.934, -8.391], [-4.246, 6.018, -8.229], [0.102, 5.999, -8.177], [-0.026, 8.004, -6.927], [-4.046, 8.029, -6.962], [0.02, 0.017, -7.131], [0.076, 3.866, -7.082], [-2.033, 8.001, -5.678], [-6.055, 8.005, -5.699], [2.046, 3.982, -5.739], [-1.952, 4.001, -5.733], [-2.001, 6.003, -4.164], [-6.003, 6.003, -4.164], [2.001, 2.001, -4.164], [2.001, 6.003, -4.164], [0.0, 6.003, -2.616], [-4.002, 6.003, -2.616], [-4.002, 10.005, -2.616], [0.0, 2.001, -2.616], [0.0, 8.004, -1.308], [-4.002, 8.004, -1.308], [0.0, 0.0, -1.308], [0.0, 4.002, -1.308], [-2.001, 8.004, 0.0], [-6.003, 8.004, 0.0], [2.001, 4.002, 0.0], [-2.001, 4.002, 0.0], [-2.001, 6.003, 1.549], [-6.003, 6.003, 1.549], [2.001, 2.001, 1.549], [2.001, 6.003, 1.549], [0.0, 6.003, 3.098], [-4.002, 6.003, 3.098], [-4.002, 10.005, 3.098], [0.0, 2.001, 3.098], [0.0, 8.004, 4.406], [-4.002, 8.004, 4.406], [0.0, 0.0, 4.406], [0.0, 4.002, 4.406], [-1.979, 7.979, 5.724], [-6.02, 8.034, 5.706], [2.003, 3.995, 5.708], [-1.998, 4.013, 5.745], [-1.963, 1.979, 7.265], [-2.054, 10.009, 7.209], [1.948, 2.034, 7.312], [-1.942, 6.012, 7.348], [0.152, 6.025, 8.977], [-0.029, 1.89, 8.908], [-4.044, 9.677, 8.911], [-3.721, 6.092, 9.254], [-5.289, 7.768, 9.259], [-3.347, 4.046, 10.177], [-1.91, 9.217, 9.853], [-0.758, 3.92, 10.009], [-1.74, 6.494, 10.492], [3.91, 3.729, 9.902], [0.838, 5.524, 11.329], [-4.101, 6.54, 11.814], [-4.268, 9.383, 11.362], [1.982, 3.3, 11.603], [-1.887, 8.79, 12.355], [-0.087, 1.884, 11.446], [-6.277, 7.812, 11.723], [-1.651, 4.009, 12.35], [-3.095, 2.594, 13.426], [-1.485, 6.531, 13.331], [-3.682, 8.507, 14.093], [0.738, 4.128, 13.765], [-4.204, 11.449, 13.229], [1.817, 1.525, 13.503], [-5.778, 6.711, 14.134], [-3.779, 4.75, 14.04], [-1.035, 1.785, 14.146], [-7.297, 6.101, 15.779], [0.408, 2.758, 15.644], [-2.093, 6.23, 15.515], [-6.887, 8.633, 15.976], [-4.104, 6.512, 16.294], [-1.623, 4.038, 15.648], [-5.312, 11.222, 15.752], [-1.76, 8.377, 16.186], [0.278, 6.204, 15.639], [-6.371, 6.769, 17.794], [-3.516, 4.112, 17.715], [-1.291, 1.762, 17.089], [-4.491, 8.908, 17.347], [-1.64, 6.017, 17.792], [0.614, 3.975, 17.497], [-1.896, 8.442, 19.02], [0.573, 5.984, 19.307], [-4.854, 11.381, 18.611], [-4.008, 6.589, 19.119], [-1.212, 3.704, 19.474], [-6.976, 9.518, 18.876]]}}], "notes_on_the_results": {"notes": ["in cell 1 the two interfaces together are rich in the semiconductor's anions, as the search could choose among a face's endings and add atoms; a real contact with fewer to draw on could have another barrier", "in its cell the two crystals have mixed, so the interface isn't abrupt: the barrier there is that of the mixed layer found, and not of the contact's own crystal and face, and the interface energy includes the heat of that reaction, as far as this thin cell and short search let it go", "the search could add or remove atoms at the chemical potentials given, as if from a reservoir, and the interface energy includes what that gained; had the two crystals been their only source, with pure elements left over or the alloy's proportions shifted, the same cells would give −1.97 J/m², or less if those elements reacted in turn", "along (001) this ordered alloy is a stack of pure planes, and the search tried only three of each face's four endings, so which parent compound's layer meets the contact, and a surplus of up to a plane, may come from that limit or from only a slight preference"]}, "run_times": ["structure search with the learned potential PET-MAD, 7 runs (122 to 191 atoms): 518 to 1,014 s each on 16 vCPUs (AMD EPYC).", "r²SCAN relaxation in our DFT code (122 atoms): 320 s on 16 vCPUs (Intel Xeon).", "r²SCAN single point in our DFT code (122 atoms): 791 s on 16 vCPUs (Intel Xeon)."]}